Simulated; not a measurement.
{"formula": "BaPt2Sn2", "space_group": "C2/m", "property": "optical response and colour of a metal", "method": {"name": "r²SCAN", "program": "dft", "known_error": "In our tests on 21 metals, its reflectance near 633 nm missed the measured one by 4 percentage points in the median, but by 19 to 28 in copper, TiN and AuAl₂, and in an earlier test by 38 in VN."}, "notes": ["The spectrum is that of independent particles, without local fields or spin–orbit coupling. The free electrons' damping isn't calculated, but taken as 0.1 eV. The transitions between bands are smeared by 0.1 eV, and their lifetimes, which would smooth peaks and dips, are left out.", "A reflectance is a flat surface's at normal incidence, and the colour is that of its mirror reflection in daylight. They and ε are means over polarisations. The film is free-standing and has that mean ε, and the sunlight is AM1.5G. The sphere is far smaller than the wavelength, and a value for a range is a mean over photon energy.", "The lowest plasmon is taken as the first energy at which ε₁ rises through zero with an ε₂ under 2, or under 5 if that zero is sharp. The strongest peak of energy loss can lie far higher. Over 8 eV ε₁ often grazes zero, so the plasmon can be many eV wide, and another zero could have counted. Its energy hasn't been tested against measurement."], "caution": "The crystal's structure or ground state is in some doubt; see the notes after the results.", "structure": {"cell": {"a": 6.648, "b": 7.047, "c": 6.168, "beta": 117.67}, "sites": [["Ba", "2a", 0, 0, 0], ["Pt", "4h", 0, 0.1991, 0.5], ["Sn", "4i", 0.3881, 0, 0.6953]], "relaxed_in": "r²SCAN", "starting_structure": "a calculated one from the Alexandria database"}, "values": {"unscreened_plasma_energy_of_free_electrons_eV": 3.98, "least_unscreened_plasma_energy_over_polarisations_eV": 3.83, "polarisation_of_plasmon_and_onset": "none, as they are those of the mean ε", "lowest_plasmon_eV": 11.73, "interband_onset_eV": null, "reflectance_percent": {"450 nm": 38, "550 nm": 48, "633 nm": 56, "650 nm": 56}, "permittivity_at_633_nm": {"ε1": -5.3, "ε2": 15}, "interband_ε2": {"0.5 eV": 38, "0.75 eV": 37, "1 eV": 25, "1.25 eV": 27, "1.5 eV": 22, "2 eV": 14, "3 eV": 8.0, "5 eV": 6.2}, "plasmonic_quality_−ε1/ε2_at_633_nm": 0.35, "colour_CIELAB": {"L*": 75, "a*": 5, "b*": 12, "C*": 13}, "sunlight_absorbed_by_an_opaque_piece_percent": 45, "daylight_through_a_10_nm_film_percent": 38, "width_of_hyperbolic_range_eV": 0.0, "absorption_of_a_small_sphere_in_water_um2_per_um3": {"400 to 700 nm": 23, "700 to 1350 nm": 6.5}, "mean_interband_ε2_from_800_to_2500_nm": 29}, "ground_state": {"method": "r²SCAN", "program": "dft", "energy_above_hull_meV_per_atom": 50, "magnetic_order": "none"}, "notes_on_the_results": {"notes": ["The free electrons' plasma energy is 3.98 eV (4.1 at 53° from c, 4.0 at 26° from a and 3.8 along b). The mean ε₁ first rises through zero at 2.81 eV, but with an ε₂ of 8.6 that is too damped to count as a plasmon. The lowest zero that is sharp, or has little loss, is the plasmon at 11.73 eV.", "The mean ε₂ of the transitions between bands is already over 1 at 0.3 eV, the lowest energy that is looked at, so no onset is given. A clear window, in which it stays under 1 just above the plasmon, is looked for only where the plasmon lies under 5 eV.", "At 633 nm, depending on the polarisation, the reflectance runs from 51 to 60%, a contrast of 10 points by the unrounded values.", "The absorption of a small sphere of it in water has no strong, clear peak between 0.5 and 5 eV, but rises to 61 μm² per μm³ by 5 eV. The sphere's plasmon needs ε₁ near −3.5 and a small ε₂.", "From 2.38 eV to 5.77 eV, ε₁ is negative for one polarisation and positive for another, and that is the widest of several such stretches. But to count as hyperbolic it has to be larger in size than ε₂ in both, and no such range is 0.05 eV wide. Within that stretch it comes nearest at 3.08 eV, where ε is −3.8 + 9.6i at 9° from a and 4.3 + 5.7i nearly perpendicular to the ab plane.", "The remaining notes are on the crystal's structure and ground state.", "The crystal lies 50 meV per atom above another structure of this formula, one from OQMD in space group P2_1/m."]}, "run_times": {"this_property": ["r²SCAN single point with independent-particle optics (5 atoms, 504 k-points, 252-point k-mesh for the optics, 89 bands, k·p interpolation between the k-points): 65 s on 4 vCPUs (Intel Xeon)."]}}